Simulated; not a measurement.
{"formula": "Mn3O4", "space_group": "I4_1/amd", "property": "relaxed structure and ground state", "method": {"name": "AM05", "program": "VASP 6.6.1", "in_general": "The crystal is relaxed with density functional theory in VASP, a plane-wave PAW code, using AM05, a GGA functional, with spin. DFT starts from a learned potential's guess (PET-MAD or PET-OMat) where that lies near the starting structure, and from the starting structure too where the guess goes far. A few collinear magnetic orders are tried wherever a moment survives, and the relaxation keeps the starting symmetry unless such an order lowers it. All this is at 0 K, for perfectly ordered crystals, without zero-point energy, spin–orbit coupling, a Hubbard U or long-range dispersion forces. VASP gives the energies, forces and stresses, and our own optimiser moves the atoms and the cell, with the stress corrected for the finite cutoff."}, "structure": {"origin_choice": 2, "cell": {"a": 5.692, "c": 9.356}, "sites": [["Mn", "4a", 0, 0.75, 0.125], ["Mn", "8d", 0, 0, 0.5], ["O", "16h", 0, 0.0249, 0.2554]], "relaxed_in": "AM05", "starting_structure": "a measured one from the Crystallography Open Database", "before_relaxation": {"space_group": "I4_1/amd", "origin_choice": 2, "cell": {"a": 5.769, "c": 9.46}, "sites": [["Mn", "4a", 0, 0.75, 0.125], ["Mn", "8d", 0, 0, 0.5], ["O", "16h", 0, 0.0277, 0.2592]]}}, "values": {"volume_Å3_per_atom": 10.82, "density_g_per_cm3": 5.01, "band_gap_eV": 0.71, "least_direct_gap_eV": 0.74, "magnetic_order": "antiferromagnetic", "net_spin_moment_μB_per_formula_unit": 0.0, "largest_atomic_spin_moment_μB": 3.65}, "measured": ["Measured at 295 K: a = 5.769 Å and c = 9.460 Å (Baron et al., American Mineralogist 83, 786, 1998; COD 9001963). The relaxed volume is 3.7% smaller. In the measured cell, the relaxed fractional coordinates put every atom within 0.04 Å of its measured place."], "notes_on_the_results": {"notes": ["Relaxed Mn₃O₄: space group I4_1/amd, 14 atoms in the primitive cell, 10.82 Å³ per atom, 5.01 g/cm³", "Neighbours: Mn1 has 4 O at 1.98 Å [MnO₄ tetrahedron, angles 104 to 112°]. Mn2 has 6 O (4 at 1.92 and 2 at 2.29 Å) [MnO₆ octahedron, uneven bonds, angles 84 to 96°]. O has 4 Mn (2 at 1.92, 1 at 1.98 and 1 at 2.29 Å). The shortest Mn–Mn distance is 2.85 Å.", "Elemental O couldn't be calculated in AM05, so there is no formation energy.", "Magnetism: antiferromagnetic, with no net moment. Spins are opposed in all of the Mn2–Mn2 pairs at 2.85 Å and in half at 3.09 Å. The spins form (110) layers 1.0 Å apart, two up and two down. The moments within atomic spheres, whose radii are about 0.4 of each atom's shortest bond and so grow with it, are Mn1 ±3.65, Mn2 ±3.01, O ±0.04 μB.", "This is the lowest state found from 15 collinear starts. On the structure relaxed from parallel spins, rougher runs with fewer k-points give the states these energies in meV per Mn, by the share of pairs that are opposed: this order (all of Mn2–Mn2 at 2.88 Å, half of Mn1–Mn2 at 3.43 Å and all of Mn1–Mn1 at 3.72 Å), −157; half of Mn2–Mn2 at 2.88 Å, 3/4 of Mn1–Mn2 at 3.43 Å and none of Mn1–Mn1 at 3.72 Å, −153; all of Mn2–Mn2 at 2.88 Å, half of Mn1–Mn2 at 3.43 Å and half of Mn1–Mn1 at 3.72 Å, −152; parallel, 0. With each relaxed and with the full k-points, this state lies 174 meV per Mn below parallel spins. The list leaves out further states, from −147 up. In the list, the state at 0 is a metal.", "This order strains the crystal by up to 0.7% and shifts atoms by up to 0.05 Å, which is averaged out in the structure above. Before that averaging, Mn2 has 6 O (4 at 1.89 to 1.94 and 2 at 2.29 to 2.30 Å).", "Band gap (AM05): 0.71 eV, indirect, from a point near k = (0.32, 0.32, 0) to a point near k = (0.5, 0.5, 0.25). The least direct gap is 0.74 eV, at a point near k = (0.5, 0.5, 0.25). Here k is in the reciprocal axes of the conventional cell."]}, "run_times": {"this_calculation": ["VASP, AM05 single point, 17 runs (14 atoms, spin-polarised): from 61 s (5×5×5 k-mesh, light settings) to 3.3 min (7×7×7 k-mesh) on 16 vCPUs, summing to 35 min.", "VASP, AM05 single point, 5 runs (28 atoms, 64 k-points, spin-polarised, light settings): 4.6 to 7.8 min each on 32 vCPUs, summing to 29 min.", "The learned potential PET-OMat, finite-difference Hessian to precondition DFT's relaxation, 4 runs (14 atoms): 7 to 12 s each on 4 vCPUs (AMD EPYC), summing to 43 s.", "VASP, AM05 relaxation, 4 runs (14 atoms, spin-polarised): from 7.2 min to 7.8 min (both of those: 75 k-points, 5 steps) on 16 vCPUs, summing to 30 min.", "VASP, AM05 single point with band energies (14 atoms, 128 k-points, bands at 293 k-points, spin-polarised): 19 min on 16 vCPUs (AMD EPYC).", "Together these used 38 vCPU-hours."]}}